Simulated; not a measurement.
{"material": "amorphous Fe₆₉B₂₆Ta₅", "nominal_atomic_percent": {"B": 26.0, "Fe": 69.0, "Ta": 5.0}, "how_its_cells_were_made": "The learned potential PET-OMat-S 1.0 cooled 4 melts of about 100 atoms (starting temperature 2500 to 2700 K) at 67 to 73 K/ps, with its pressure corrected to DFT's, to 45% of their starting temperature, and then to 300 K in a few ps. VASP, in r²SCAN at one k-point, with collinear spin from a ferromagnetic start, then relaxed each glass's atoms and volume at 0 K. So fast a quench leaves more disorder than a real glass has, and the composition may really crystallise or unmix.", "cell": "Number 3 of 4. One cell's values scatter about the glass's.", "atoms_in_the_cell": {"B": 25, "Fe": 67, "Ta": 5}, "structure": {"method": "A learned potential's quench, relaxed in r²SCAN by VASP.", "cubic_cell_side_angstrom": 10.047, "positions_angstrom": {"B": [[0.54, 7.34, 7.68], [4.63, 8.31, 3.24], [1.28, 9.85, 5.16], [7.92, 5.48, 8.25], [1.73, 6.21, 6.8], [8.73, 2.63, 2.89], [5.56, 1.57, 2.13], [6.17, 0.28, 5.14], [7.9, 1.83, 9.73], [6.53, 4.87, 5.59], [9.7, 9.84, 0.98], [5.4, 8.17, 7.63], [0.97, 4.74, 2.69], [4.1, 0.93, 8.35], [9.82, 6.21, 2.1], [8.72, 8.45, 5.2], [0.52, 8.41, 4.69], [1.57, 4.72, 9.33], [4.88, 1.66, 5.38], [1.84, 1.01, 4.05], [9.68, 3.29, 6.89], [6.67, 8.86, 0.73], [4.67, 4.81, 8.11], [2.33, 2.59, 6.93], [1.3, 1.32, 9.87]], "Fe": [[7.08, 1.44, 3.53], [4.55, 8.44, 5.48], [3.86, 6.62, 7.0], [6.46, 3.88, 7.64], [5.11, 2.95, 3.61], [6.9, 8.51, 6.26], [4.66, 6.92, 9.14], [4.44, 2.6, 7.1], [1.99, 8.22, 6.29], [7.59, 6.07, 2.18], [8.48, 8.24, 1.25], [3.44, 8.93, 8.04], [3.28, 1.71, 2.6], [2.56, 8.97, 3.61], [8.11, 0.44, 5.66], [2.08, 6.73, 8.89], [3.42, 6.82, 2.48], [5.35, 6.46, 4.24], [5.31, 9.43, 9.39], [9.59, 0.81, 9.0], [3.13, 0.52, 5.98], [0.19, 5.18, 7.75], [9.23, 4.26, 1.55], [9.83, 9.33, 6.86], [3.03, 4.41, 3.13], [4.94, 9.78, 1.62], [0.82, 8.85, 9.25], [7.19, 4.15, 3.76], [8.95, 2.69, 4.96], [8.56, 7.28, 7.38], [7.65, 6.56, 4.94], [4.63, 4.41, 5.58], [2.92, 5.95, 5.02], [1.59, 5.83, 1.13], [2.72, 4.57, 7.53], [8.17, 1.95, 7.5], [8.39, 4.72, 6.31], [3.62, 5.14, 0.21], [4.59, 0.32, 3.91], [0.65, 1.59, 6.07], [6.64, 2.6, 5.69], [7.65, 9.66, 8.6], [1.95, 0.73, 8.03], [5.5, 7.28, 1.39], [8.69, 3.66, 9.17], [6.22, 6.24, 7.12], [9.39, 5.0, 3.91], [0.77, 2.73, 3.37], [7.54, 0.55, 1.29], [2.92, 2.64, 4.88], [5.91, 1.93, 9.24], [1.09, 4.27, 5.63], [3.14, 8.25, 0.56], [0.02, 6.71, 5.67], [1.3, 6.64, 3.58], [7.06, 7.38, 9.29], [3.27, 2.83, 9.04], [3.27, 0.71, 0.16], [1.53, 0.42, 1.78], [5.31, 4.98, 2.3], [9.18, 7.58, 3.42], [9.56, 1.9, 1.07], [0.89, 8.11, 1.59], [4.57, 3.07, 1.08], [0.87, 2.91, 8.42], [5.66, 0.37, 7.11], [7.08, 3.0, 1.48]], "Ta": [[6.34, 4.96, 9.91], [9.47, 6.35, 9.82], [1.8, 3.2, 1.07], [9.63, 0.21, 3.5], [6.89, 8.76, 3.48]]}}, "density": {"method": "The volume that VASP's r²SCAN gave after the learned potential's quench.", "known_error": "Against 31 measured amorphous metals it was 3% high on average, and its root-mean-square error in a change was 9%.", "g_per_cm3": 8.05}}